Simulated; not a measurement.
{"material": "amorphous Zn₆₄In₂₂Zr₁₄ oxide", "nominal_atomic_percent": {"In": 9.78, "O": 55.56, "Zn": 28.44, "Zr": 6.22}, "how_its_cells_were_made": "The learned potential PET-MAD-S 1.6 cooled 6 melts of about 101 atoms (starting temperature 2800 to 3100 K) at 65 to 200 K/ps, with its pressure corrected to DFT's, to 45% of their starting temperature, and then to 300 K in a few ps. VASP, in r²SCAN+rVV10 without spin, then relaxed each glass's atoms and volume at 0 K. Springs kept the hot anions from pairing. So fast a quench leaves more disorder than a real glass has, and the composition may really crystallise or unmix.", "cell": "Number 6 of 6. One cell's values scatter about the glass's.", "atoms_in_the_cell": {"In": 10, "O": 56, "Zn": 29, "Zr": 6}, "structure": {"method": "A learned potential's quench, last relaxed in r²SCAN+rVV10 by our DFT code.", "cubic_cell_side_angstrom": 10.708, "positions_angstrom": {"In": [[7.36, 5.11, 10.05], [4.39, 8.71, 6.24], [10.4, 7.12, 0.15], [3.26, 0.8, 8.45], [9.51, 5.8, 3.85], [1.4, 6.03, 6.33], [5.19, 9.45, 9.96], [8.66, 2.81, 2.02], [7.42, 5.51, 6.27], [3.87, 4.1, 5.5]], "O": [[7.87, 8.91, 2.96], [6.95, 9.36, 0.55], [2.34, 2.92, 9.78], [3.51, 5.62, 0.65], [1.52, 8.07, 10.53], [4.48, 5.17, 3.62], [7.47, 1.42, 0.78], [6.85, 3.38, 3.12], [1.86, 3.34, 1.72], [6.83, 1.85, 6.08], [1.74, 1.64, 7.04], [10.4, 1.78, 1.19], [8.26, 9.34, 5.77], [10.42, 2.21, 9.12], [8.44, 7.11, 10.1], [2.44, 7.96, 2.9], [4.33, 2.15, 7.35], [9.37, 1.33, 6.54], [0.58, 7.36, 7.89], [1.49, 10.53, 9.23], [9.64, 7.0, 2.1], [5.73, 6.56, 9.35], [7.49, 6.38, 4.3], [8.8, 3.76, 0.14], [10.57, 7.14, 5.12], [0.73, 1.82, 4.22], [9.34, 9.88, 8.24], [4.52, 2.88, 1.24], [5.36, 0.3, 2.7], [0.33, 4.45, 7.27], [2.34, 0.06, 1.65], [2.73, 7.57, 5.67], [5.03, 8.34, 4.02], [6.68, 5.94, 1.31], [3.07, 10.22, 4.64], [5.82, 7.18, 6.66], [8.84, 4.21, 5.3], [5.67, 4.45, 6.53], [4.42, 0.69, 10.21], [0.6, 9.84, 6.4], [3.71, 9.27, 8.26], [7.18, 1.45, 8.71], [5.71, 3.76, 9.61], [8.43, 1.13, 3.47], [8.17, 4.4, 8.11], [6.77, 9.45, 8.6], [5.69, 10.26, 6.21], [0.15, 9.97, 3.66], [9.92, 9.36, 0.62], [4.34, 8.49, 0.94], [2.01, 4.8, 4.68], [8.64, 6.9, 7.34], [3.09, 5.02, 7.35], [10.08, 4.22, 2.67], [3.94, 2.29, 4.46], [0.24, 5.26, 10.12]], "Zn": [[5.22, 2.3, 2.95], [5.12, 6.71, 0.51], [4.8, 5.81, 7.81], [7.04, 7.6, 8.25], [9.91, 5.62, 8.42], [9.5, 3.29, 6.94], [3.57, 6.81, 4.03], [0.98, 3.61, 3.56], [9.84, 8.85, 2.61], [9.89, 0.61, 4.75], [5.89, 1.99, 10.49], [1.03, 9.97, 0.34], [6.36, 5.28, 3.12], [7.77, 2.68, 4.71], [8.45, 9.36, 9.95], [1.9, 3.47, 7.91], [7.72, 7.58, 1.4], [4.99, 1.24, 5.71], [3.9, 4.06, 10.21], [3.43, 4.37, 2.18], [2.63, 7.29, 1.1], [1.92, 8.53, 8.64], [6.14, 2.94, 7.77], [6.95, 8.29, 4.61], [8.58, 2.13, 9.78], [2.27, 1.21, 5.17], [1.47, 8.92, 4.71], [0.71, 0.84, 2.53], [3.08, 1.66, 0.84]], "Zr": [[3.82, 9.57, 2.84], [0.13, 0.6, 7.87], [9.85, 8.4, 6.64], [0.46, 3.38, 0.14], [7.24, 10.65, 2.17], [7.47, 0.12, 7.12]]}}, "density": {"method": "The volume that VASP's r²SCAN+rVV10 gave after the learned potential's quench.", "known_error": "It was 4% from the measured density (root mean square) in 45 oxide glasses and dense films.", "g_per_cm3": 6.07}, "thermal_conductivity": {"method": "Calculated by the harmonic theory of Allen and Feldman, in r²SCAN+rVV10 without spin, by our plane-wave PAW DFT code. That relaxed the cell's atoms again at its volume, to 0.003 eV/Å, and found its force constants by perturbation theory, at 500 eV and Γ. They were interpolated to 4×4×4 wavevectors, with the long-ranged forces of the Born charges. A mode's diffusivity sums its couplings to the others by the heat flux, and we gave that sum's delta function a Gaussian's standard deviation of 0.94 meV, which is four spacings of the lower half of the modes. The modes have Bose–Einstein statistics, and the structure is frozen at every temperature. Anharmonicity, the long free paths of sound waves, any electrons' heat and a film's interfaces are left out.", "known_error": "It usually reads low, and it failed its check on films. For about 55 bulk oxide glasses at room temperature, it gave a median 0.8 of the measured value, and 0.65 to 1.1 for eight in ten. About a quarter of those were measured as diffusivities, which we multiplied by our own heat capacities. For 19 oxide and nitride films the median was 0.8 too, but that range was 0.5 to 1.6, and it predicted the changes between one laboratory's films no better than assuming none. In–Zn and In–Ga–Zn oxides read 0.45 to 0.75, and no oxide of Hf or Zr could be checked. Other temperatures are nearly unchecked, and the cold values can be much lower still, as Si₃N₄'s was at 100 K.", "at_300_k_w_per_m_k": 0.865, "along_x_y_and_z_at_300_k_w_per_m_k": [0.869, 0.896, 0.829], "by_temperature_w_per_m_k": {"100 K": 0.489, "150 K": 0.644, "200 K": 0.748, "250 K": 0.818, "300 K": 0.865, "400 K": 0.921, "500 K": 0.951, "600 K": 0.968}}, "dielectric_response": {"method": "Perturbation theory in r²SCAN+rVV10 by our DFT code, on a shifted 2×2×2 mesh, with the ions' part from the harmonic modes at Γ. One soft mode can dominate that part in a cell.", "known_error": "These weren't themselves checked against measurements. In 356 oxide cells both constants were a median 2% above those of a method in VASP, whose static constant erred by about 25% against measured oxides. That one was 1.6 to 1.8 times too high for five of nine films with much La or Zr, and only 0.4 to 0.6 of the four highest measured constants, those of Nb₂O₅, SrTa₂O₆, LaLuO₃ and a bismuth borate.", "electronic_dielectric_constant": 4.41, "static_dielectric_constant": 17.3, "mean_born_charges_e": {"In": 3.26, "O": -2.25, "Zn": 2.16, "Zr": 5.09}}, "notes_on_the_results": {"remarks": ["2 of the 6 melts showed Bragg peaks at first, and ended amorphous only when cooled again, faster."]}, "run_times": ["r²SCAN+rVV10 relaxation, perturbation theory with a field and Allen–Feldman sums in our DFT code (101 atoms): 727 s on 16 vCPUs (AMD EPYC)."]}